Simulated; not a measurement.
{"formula": "ZrMn5Ga7", "space_group": "Imm2", "property": "magnetic ground state among collinear orders", "method": {"name": "r²SCAN", "program": "dft", "known_error": "On metals of V to Ni other than oxides and halides in our tests, it told rightly whether a magnet has a net moment or is an antiferromagnet in 82 of 96, made strong magnets' net moments 14% too large on average, and gave moments to 13 of 22 that have no magnetic order. Its competing phases and elements may have used any of our builds. Put on one zero, their energies agreed within 0.13 meV per atom in nine of ten, but about one magnetic run in fifty ended in another state."}, "notes": ["The moments are spins alone, and a site's is that within a sphere whose radius is about 0.4 of its atom's shortest bond.", "A label such as Mn1 counts that element's sites, in the structure's order.", "Plain r²SCAN's moments in the antiferromagnetic metals that we tested were about right where the measured ones are large, but 1 to 2 μB too high where those are about 2 μB or less. Plain r²SCAN also gives moments, small or large, to many metals that have no magnetic order.", "r²SCAN's large moments on Mn made several metals' volumes over 5% too large in our tests."], "caution": "Some of these results are doubtful; see the notes after them.", "structure": {"cell": {"a": 5.234, "b": 8.641, "c": 8.635}, "sites": [["Zr", "2a", 0, 0, 0], ["Mn", "2b", 0, 0.5, 0.2644], ["Mn", "8e", 0.2439, 0.2513, 0.7583], ["Ga", "2a", 0, 0, 0.3442], ["Ga", "2a", 0, 0, 0.6666], ["Ga", "2b", 0, 0.5, 0.7468], ["Ga", "4d", 0, 0.3184, 0.4983], ["Ga", "4d", 0, 0.3373, 0.0201]], "relaxed_in": "r²SCAN", "starting_structure": "a calculated one from the Alexandria database"}, "values": {"magnetic_order": "antiferromagnetic", "kind_of_order_is_decided_in_this_method": true, "net_moment_μB_per_formula_unit": 0.0, "site_moments_μB": {"Zr": [0.13, -0.13], "Mn1": [2.16, -2.16], "Mn2": [3.12, -3.12, 3.08, -3.08], "Ga1": [0.05, -0.05], "Ga4": [0.03, -0.03], "Ga5": [0.04, -0.04]}, "list_of_orders": [{"order": "the ground state's order (spins opposed in none of the Mn1–Mn2 pairs at 2.51 Å, all of the Mn2–Mn2 pairs at 2.57 Å, none at 2.60 Å, none at 4.29 Å and half at 4.31 Å)", "energy_meV_per_magnetic_atom": -34}, {"order": "spins opposed in half of the Mn1–Mn2 pairs at 2.51 Å, none of the Mn2–Mn2 pairs at 2.57 Å, none at 2.60 Å, all at 4.29 Å and all at 4.31 Å", "energy_meV_per_magnetic_atom": -5.1}, {"order": "spins opposed in half of the Mn1–Mn2 pairs at 2.51 Å, none of the Mn2–Mn2 pairs at 2.57 Å, all at 2.60 Å, none at 4.29 Å and half at 4.31 Å", "energy_meV_per_magnetic_atom": -4.0}, {"order": "parallel spins", "energy_meV_per_magnetic_atom": 0}, {"order": "spins opposed in all of the Mn1–Mn2 pairs at 2.51 Å, none of the Mn2–Mn2 pairs at 2.57 Å, none at 2.60 Å, none at 4.29 Å and none at 4.31 Å", "energy_meV_per_magnetic_atom": 19.5}]}, "ground_state": {"method": "r²SCAN", "program": "dft", "energy_above_hull_meV_per_atom": 87}, "notes_on_the_results": {"notes": ["By their coarse meshes of k-points, the list's energies can be several meV off.", "Spins are opposed in all of the Mn2–Mn2 pairs at 2.55 Å and in none at 2.68 Å. The spins form (101) layers 1.1 to 2.2 Å apart, three up and three down.", "This is the lowest state found from 19 collinear starts. The list's distances and energies, per Mn, are from rougher runs with fewer k-points, on the structure relaxed from parallel spins. With the two compared states relaxed and with the full k-points, this state lies 49 meV per Mn below parallel spins. The list leaves out further states, from −1.2 up.", "By our own fit to the orders' energies, the couplings compete. So a non-collinear order, which this search leaves out, is likely to be lower.", "In its magnetic order, a distortion strains the crystal by up to 0.8% and shifts atoms by up to 0.05 Å, which is averaged out in the structure that is given."]}}